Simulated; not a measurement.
{"formula": "Zn4TeSe3", "space_group": "P-43m", "property": "point defect", "of": {"defect": "Fe on Zn's site"}, "method": {"name": "HSE06 supercell at one k-point, with the atoms relaxed from where r²SCAN+rVV10 left them after a search in PBEsol, and corrected for its size, with r²SCAN+rVV10's changes of energy in a larger supercell of 96 atoms", "program": "VASP 6.6.1, with our DFT code for the band gap and the permittivities, and pydefect 0.10.1 for the correction", "known_error": "Twelve levels of V to Ni in five semiconductors, none an oxide or halide, lay 0.2 eV too near the valence band on average and up to 0.75; those tests had no larger supercell and no relaxation in the hybrid."}, "notes": ["Charges from +2 to −4 were calculated, in a supercell of 48 atoms whose images lie 10.0 Å apart. There, at one mean-value k-point, away from Γ, VASP relaxed 38 defect structures with PBEsol, and then, with r²SCAN+rVV10, the best at each charge that the defect held. A relaxation stops, often at its first step in the second functional, once it is predicted to gain under 4 meV more in the first or 8 meV in the second, and that gain is counted. One that runs out of steps may have up to 50 meV left. The size correction (after Kumagai and Oba) uses a static permittivity of 9.7.", "Where Fe has a partly filled d or f shell, its levels are less sure, since its starting structures and spins are r²SCAN's, and a hybrid too can misplace such a shell.", "An electron that might trap itself beside it wasn't sought. Only the nearest neighbours are listed, so longer bonds may be left out.", "The remaining notes are on the crystal's structure and ground state.", "The gap in r²SCAN+rVV10 is typically 20 to 30% too narrow, by our tests.", "With spin–orbit coupling a gap in r²SCAN+rVV10 is usually too narrow, so it needn't be nearer the real one than the gap without."], "values": {"host_band_gap_eV": 2.13, "stable_charges": [1, 0], "transition_levels": [{"charges": "+1/0", "above_valence_band_eV": 0.13, "below_conduction_band_eV": 1.99}]}, "structure": {"cell": {"a": 5.754}, "sites": [["Zn", "4e", 0.2591, 0.2591, 0.2591], ["Te", "1a", 0, 0, 0], ["Se", "3c", 0, 0.5, 0.5]], "relaxed_in": "r²SCAN+rVV10", "starting_structure": "an ordered model of a disordered alloy, made by putting other elements into a structure from the Materials Project or the Crystallography Open Database and relaxing it with the learned potential PET-OMat"}, "ground_state": {"method": "r²SCAN+rVV10", "program": "our DFT code", "energy_above_hull_meV_per_atom": 20, "magnetic_order": "none"}, "notes_on_the_results": {"notes": ["VASP then relaxed the perfect cell and six of the defect's structures in HSE06, on the same lattice but without dispersion forces. The perfect cell's atoms hardly moved. The valence-band top is the perfect cell's highest level, moved by r²SCAN's step from its k-point to the true top, and the gap of 2.1 eV is HSE06's by our DFT code. These values leave out spin–orbit coupling, which narrows the ground state's gap by 0.17 eV.", "With r²SCAN+rVV10, VASP also relaxed the states that are stable or nearly so in a larger supercell, of 96 atoms whose images lie 14.1 Å apart, and corrected them likewise. That changed their energies by −0.07 eV at +1, −0.02 eV at 0 and −0.02 eV at −1. HSE06 wasn't run in that cell, and its energies at those charges are given the same changes.", "As the Fermi level rises through the gap, the defect's charge goes from +1 to 0. (+1/0) lies 0.13 eV above the valence-band top and 1.99 eV below the conduction-band bottom. No negative state was found to be stable in the gap (though the crossing (0/−1) lies only 0.26 eV inside the conduction band).", "Counting from the valence-band top, the study from r²SCAN+rVV10's energies, in the same gap, has (+1/0) at 0.58 eV; (0/−1) at 2.06 eV.", "At a charge of 0, with four unpaired electrons and 96% of the atoms' spin on one Fe, it has 3 Se at 2.48 Å and 1 Te at 2.62 Å, where Zn had 3 Se at 2.46 Å and 1 Te at 2.58 Å. At a charge of +1, with five unpaired electrons and 85% of the atoms' spin on one Fe, it has 3 Se at 2.42 Å and 1 Te at 2.57 Å, where Zn had 3 Se at 2.46 Å and 1 Te at 2.58 Å.", "The defect's own relaxation in HSE06 gained 0.01 eV at +1, 0.01 eV at 0, 0.01 eV at −1, 0.13 eV at −2, 0.02 eV at −3 and 0.07 eV at −4."]}, "run_times": {"this_property": ["Our DFT code, r²SCAN single point, 2 runs (8 atoms): 8 s (54 k-points) and 8 s (256 k-points) on 4 vCPUs (AMD EPYC).", "Our DFT code, r²SCAN single point with band energies, 3 runs (8 atoms): from 7 s (54 k-points, bands at 3 k-points) to 10 s (54 k-points, bands at 36 k-points) on 4 vCPUs (AMD EPYC), summing to 25 s.", "Our DFT code, HSE06 single point (8 atoms, 54 k-points): 17 s on 16 vCPUs (AMD EPYC).", "Our DFT code, r²SCAN DFPT Γ-point phonons, permittivity and Born charges with their ground state (8 atoms, 5×5×5 k-mesh, 7×7×7 k-mesh for the density and further k-points of its own for the field's response): 40 s on 16 vCPUs (AMD EPYC).", "pydefect, finite-size charge corrections, 48 runs: 2 to 3 s each on 4 vCPUs, summing to 1.9 min.", "Its runs, timed or not, include those on the perfect crystal, and the semilocal search for the defect's structures."]}}